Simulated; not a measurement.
{"formula": "LaAmCl4", "space_group": "C2/c", "property": "magnetic ordering temperature, exchange couplings and magnons", "method": {"name": "r²SCAN+rVV10 fit to collinear orders' energies, with a classical Monte Carlo", "program": "The DFT code and UppASD 6.0.2", "known_error": "Our tests had too few crystals with such spins to give its error."}, "notes": ["The couplings are from the energies of collinear orders, with the relaxed crystal held. 19 runs were made, in cells of up to 24 atoms. The k-meshes have 30 to 60 points.", "The Curie–Weiss temperature is much rougher than an ordering temperature, and can have the wrong sign where couplings compete.", "With the same couplings, quantum spins S would have mean-field and Curie–Weiss temperatures (S + 1)/S times as large as these classical ones.", "The remaining notes are on the crystal's structure and ground state.", "Nearly all the compounds of Am from which the hull is built are copies of like elements' compounds, so a missing competing phase is likelier than usual.", "In our tests against measurement, r²SCAN bound trivalent americium too weakly, by about 0.8 eV for each Am atom, and tetravalent by 0.4. So it can make americium divalent where it really isn't.", "r²SCAN puts the filled 5f levels of americium too high and the empty ones too low, so the real gap may be much wider than r²SCAN's, as it was by 1.5 to 2 eV in our tests of three dioxides.", "The ground state's two gaps alone don't show whether spin–orbit coupling has inverted the bands.", "r²SCAN+rVV10 can choose the wrong magnetic order, or give one to a crystal that really has none."], "caution": "Some of these results are doubtful; see the notes after them.", "values": {"neel_temperature_K": null}, "structure": {"cell": {"a": 9.118, "b": 12.737, "c": 6.856, "beta": 126.1}, "sites": [["La", "4e", 0, 0.0065, 0.25], ["Am", "4e", 0, 0.6339, 0.25], ["Cl", "8f", 0.1208, 0.1806, 0.0773], ["Cl", "8f", 0.1899, 0.4402, 0.2524]], "relaxed_in": "r²SCAN+rVV10", "starting_structure": "a guess, made by putting other elements into another crystal's structure, with its cell estimated from like compounds, by learned potentials and a fit to DFT's volumes"}, "ground_state": {"method": "r²SCAN+rVV10", "program": "dft", "energy_above_hull_meV_per_atom": 18, "magnetic_order": "antiferromagnetic"}, "notes_on_the_results": {"notes": ["The fit is too poor for any of the figures below to be given as a value. Such a misfit comes from couplings of more than two spins, from orbitals that are filled differently in different orders, or from longer couplings than could be fitted.", "They are fitted to E = −Σ J e·e over pairs of unit vectors, so a positive J favours parallel spins. There are 7 couplings, out to 8.3 Å, which take in those of longer bonds. Of the couplings, 6 are too small to tell from none, and taken as none. The fit misses the energies by 4.4 meV per spin, where those energies span 16 meV per spin. The spins are Am 7.0 μB, by the orders' net moments. Spin–orbit coupling is left out, and the functional describes the f moments of Am badly, so what follows may be far from the truth.", "The chief couplings in meV, each with the first atom's number of such neighbours: Am–Am +2.35 (2 at 8.35 Å).", "All of one atom's couplings add up to: Am +4.70 meV.", "In the model this order is stable against every small turn, so no spiral, canting or other order lies lower.", "In a classical Monte Carlo (UppASD) it orders at 0.54 K, against 18 K in mean field. Its couplings of over a twentieth of the strongest join the spins only into chains. The Monte Carlo's figure then rests on what little holds the order together, and on the shape of the sample that was simulated, so it isn't given as a value. Whether and where the real crystal orders would also depend on quantum fluctuations and on the anisotropy, which is left out. The Curie–Weiss temperature is +18 K for these classical spins.", "Magnons, by UppASD's linear spin-wave theory without anisotropy: their band is 2.7 meV wide, and the long waves depend too much on distant couplings to be settled."]}, "run_times": {"this_property": ["r²SCAN+rVV10 single point, 19 runs (spin-polarised): from 36 s (12 atoms, 60 k-points) to 4.0 min (24 atoms, 32 k-points) on 16 vCPUs (Intel Xeon), summing to 31 min.", "UppASD, classical Heisenberg Monte Carlo temperature scan with the model's ground state and spin waves (4 spins and 4 couplings per cell, supercells of some thousands of spins): 30 s on 16 vCPUs (AMD EPYC).", "Together these used 8.4 vCPU-hours."]}}